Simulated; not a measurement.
{"formula": "YCu2Sb2", "space_group": "Cmcm", "property": "relaxed structure and formation energy", "method": {"name": "r²SCAN", "program": "dft", "known_error": "On compounds other than oxides and halides in our tests, it missed measured formation enthalpies by 0.06 eV per atom and volumes by 1.6% on average. Its competing phases and elements may have used any of our builds. Put on one zero, their energies agreed within 0.13 meV per atom in nine of ten, but about one magnetic run in fifty ended in another state."}, "notes": ["A learned potential took the relaxation's first steps, and DFT finished it. No distortion of lower symmetry was looked for, except any that an order of spins or orbitals brings, so the crystal may be unstable against one.", "The values with spin–orbit coupling rest on a further run, with no atom moved. All the others leave it out.", "The hull is built from a list of measured and predicted phases of these elements, in the same method. Most of those were relaxed by a learned potential and then loosely by DFT, which in a few left the potential's cell as it was.", "In our tests the cohesive energies of 22 transition metals missed by 0.4 eV per atom on average, and a compound carries its elements' errors in proportion.", "The states at the Fermi level are averaged over about 0.1 eV.", "A label such as Cu1 counts that element's sites, in the structure's order.", "The formation energy is relative to hcp Y (ferromagnetic in r²SCAN, unlike the real metal; the moments lower that metal by about 40 meV per Y atom), fcc Cu and rhombohedral Sb.", "Our list of phases has no other structure of this formula, so none was compared."], "values": {"formation_energy_eV_per_atom": -0.525, "energy_above_hull_meV_per_atom": 35, "cohesive_energy_eV_per_atom": 3.93, "band_gap_eV": 0.0, "states_at_fermi_level_per_eV_per_atom": 0.23, "unenhanced_sommerfeld_coefficient_mJ_per_K2_per_mol_of_atoms": 0.55, "density_g_per_cm3": 7.42, "volume_Å3_per_atom": 20.58, "magnetic_order": "none", "formation_energy_with_spin_orbit_eV_per_atom": -0.525, "band_gap_with_spin_orbit_eV": 0.0, "states_at_fermi_level_with_spin_orbit_per_eV_per_atom": 0.22, "dimensions_of_bonding": 3, "is_polar": false, "nearest_neighbours_Å": {"Cu–Cu": 2.49, "Cu–Sb": 2.63, "Sb–Sb": 3.03, "Y–Sb": 3.18}, "neighbours": {"Y": "8 Sb (4 at 3.18, 2 at 3.25 and 2 at 3.26 Å) and 4 Cu (2 at 3.29 and 2 at 3.30 Å)", "Cu1": "8 Cu (4 at 2.51 and 4 at 3.03 Å), 3 Sb (2 at 2.63 and 1 at 2.84 Å) and 2 Y at 3.29 Å", "Cu2": "8 Cu (2 at 2.49, 2 at 2.51 and 4 at 3.03 Å), 2 Sb at 2.65 Å and 2 Y at 3.30 Å", "Sb1": "5 Cu (2 at 2.63, 2 at 2.65 and 1 at 2.84 Å) and 4 Y at 3.18 Å", "Sb2": "4 Sb at 3.03 Å and 4 Y (2 at 3.25 and 2 at 3.26 Å)"}, "lowest_mixture_of_other_formulas": [{"formula": "YCuSb2", "space_group": "P4/nmm", "share_of_atoms": 0.8, "formation_energy_eV_per_atom": -0.7, "structure_is_from": "the Materials Project"}, {"formula": "Cu", "share_of_atoms": 0.2}], "energy_above_that_mixture_meV_per_atom": 35}, "structure": {"cell": {"a": 4.296, "b": 22.381, "c": 4.281}, "sites": [["Y", "4c", 0, 0.1406, 0.25], ["Cu", "4c", 0, 0.5291, 0.25], ["Cu", "4c", 0, 0.9714, 0.25], ["Sb", "4c", 0, 0.4023, 0.25], ["Sb", "4c", 0, 0.7499, 0.25]], "relaxed_in": "r²SCAN", "before_relaxation": {"source": "a calculated one from the Alexandria database", "space_group": "Cmcm", "cell": {"a": 4.322, "b": 22.404, "c": 4.306}, "sites": [["Y", "4c", 0, 0.1395, 0.25], ["Cu", "4c", 0, 0.53, 0.25], ["Cu", "4c", 0, 0.971, 0.25], ["Sb", "4c", 0, 0.4004, 0.25], ["Sb", "4c", 0, 0.7501, 0.25]]}}, "notes_on_the_results": {"notes": ["The relaxed crystal is itself among the listed phases, one from Alexandria.", "No lower state came from starting with parallel or opposed spins."]}, "run_times": {"relaxation_and_ground_state": ["The learned potential PET-MAD, first guess at the structure, which DFT may not use (10 atoms): 13 s on 4 vCPUs (AMD EPYC).", "r²SCAN single point, 10 runs: from 6 s (10 atoms, 160 k-points, light settings) to 1.8 min (20 atoms, 72 k-points, spin-polarised, light settings) on 4 vCPUs, summing to 5.0 min.", "r²SCAN single point, 2 runs (spin-polarised, light settings): 3 s (10 atoms, 144 k-points) and 3 s (20 atoms, 98 k-points) on one H100 GPU.", "r²SCAN single point (20 atoms, 80 k-points, spin-polarised, light settings): 28 s on 16 vCPUs (AMD EPYC).", "r²SCAN relaxation (10 atoms, 243 k-points, 5 steps): 33 s on 4 vCPUs (Intel Xeon 6975P-C).", "r²SCAN relaxation (10 atoms, 480 k-points, 4 steps): 4 s on one H100 GPU.", "r²SCAN single point with band energies (10 atoms, 243 k-points, bands at 226 k-points): 26 s on 4 vCPUs (AMD EPYC 9R45).", "r²SCAN single point with density of states (10 atoms, 100 k-points, 800-point k-mesh for the density of states): 6 s on 16 vCPUs (AMD EPYC).", "r²SCAN+SOC single point with density of states (10 atoms, 100 k-points, 800-point k-mesh for the density of states): 28 s on 16 vCPUs (AMD EPYC).", "Together these used 41 vCPU-minutes and 10 s of an H100."]}}